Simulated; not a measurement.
{"fragment": "Si3H8", "formula": "Si3H8", "covered_by": "PF3*, 7 in the cell, or 4.4 a nm²", "face": "PtSi(011)", "about": "Part of a network of reactions for the thermal atomic layer deposition of PtSi on itself. The slab was cut from the crystal at rev-vdW-DF2's lattice (a = 5.657, b = 3.626, c = 5.967 Å), and is 8.2 Å thick, with its lowest 50% of atoms held and Si outermost. In rev-vdW-DF2 it had the lowest surface energy of 37 endings of 9 low-index faces that aren't polar, each in its smallest cell, at chemical potentials midway between those of the film's equilibria with its two neighbouring solids. In rev-vdW-DF2's tests of this slab with Cl, CO and an adatom, a finer k-mesh than the energies' moved an energy of adsorption by up to 0.02 eV (1.4%), and more held layers by 0.11 eV (9.7%), where the percentages are of those energies' mean size.", "method": "Plane-wave PAW DFT in our DFT code. rev-vdW-DF2 made the structures and vibrations, from starts that learned potentials proposed, and r²SCAN+rVV10, optB88-vdW and RPBE are single points on those structures. optB88-vdW is close kin to rev-vdW-DF2, so their agreement shows little. RPBE has no dispersion, so it binds large fragments too weakly, to the slab and to each other. A star marks what is adsorbed. Energies are electronic, with no zero-point energy unless they say so. PET-MAD ran with D3 dispersion. The slab is Pt48Si48, with its lowest 48 atoms held, in a cell of 1.58 nm² by 30 Å, with a dipole correction. Its k-mesh is 2×2 shifted for structures and 2×2 shifted for energies, which are extrapolated from a Gaussian smearing of 0.2 eV. Each energy had a search for lower electronic states. rev-vdW-DF2's also tested for a magnet, and the other methods have spin only where it found one. In a bond or a structure the slab's atoms are marked (s) and the layer's (l), and z is from the slab's highest atom under the layer alone. Atoms count as bonded within 1.22 times the sum of their covalent radii plus 0.1 Å, and hollows of different stacking aren't told apart. Wavenumbers are with the slab held still, so by the reduced mass the stretch of a bond to one of its atoms is too low, by up to about half where that atom is much the lighter. The layer is held still too, so the stretch of a heavy atom's bond to one of its light atoms can be several times too low. The layer's copies are spectators, and whatever the equation names is added to them. Every structure has that same count, which stay whole on the slab but are arranged anew, and its energy is taken against the layer alone, as its own search arranged it, which needn't be the lowest way. What is added can squeeze the spectators into the rest of a small cell, which can cost more than on a wide face at this coverage. Only a metal atom that is added, bare or in a complex, may bond to spectators, and not if one of its ligands is their like. Any other bond to one counts as another species, and so as another step. Whether such a layer would form, or last at a process's temperature, isn't tested here.", "the_layer_alone_in_rev-vdW-DF2": {"copies_by_their_bonds": {"P to 1 Pt": 3, "P to 1 Si": 2, "P to 2 Si": 2}}, "known_errors": ["Against 9 binding energies of H, O and small molecules on Ru, Rh and Ir, derived from measurements, the mean absolute error was 0.33 eV (29% of the mean size) in rev-vdW-DF2, 0.49 (43%) in r²SCAN+rVV10, 0.33 (29%) in optB88-vdW and 0.29 (25%) in RPBE. In rev-vdW-DF2, all of them were too strong. RPBE's error is mostly that of NH₃ and two alkanes, which it binds too weakly or not at all. In rev-vdW-DF2, 7 differences between them of over 0.2 eV (0.61 on average) were 25% off, and 100% had the right sign. So rev-vdW-DF2 missed our pass mark (0.2 eV and 25%, with differences under 50% off and 85% right in sign). Trends between faces are barely tested. No measured case had a halogen, a precursor or a large ligand, or was on Mo or a compound.", "That check is of clean faces. Among spectators only two values were checked, water's binding among O on Ru and CO's barrier to burning among O on Rh (with 0.44 of a layer, against the measured 0.5), and the mean absolute error was 0.18 eV (20% of the mean size) in rev-vdW-DF2, 0.33 (37%) in r²SCAN+rVV10, 0.18 (21%) in optB88-vdW and 0.27 (30%) in RPBE. These are too few for a pass.", "A lower arrangement may exist. A fragment that is no step's reactant has seldom had such a start.", "Of 161 random states and tops on covered faces, a search twice as long from another seed found one lower by over 0.1 eV for 29 (18%), by 1.12 eV at most, and only a higher one for 25. It found one for 1 of the 2 that had none.", "In 14 random cases with no spin in the narrower cells, VASP's r²SCAN+rVV10 gave the saddles' heights over their two ends within 0.008 eV of this program's on average (1.0% of their mean size), and 0.04 eV at worst."], "search": "The learned potential PET-MAD relaxed 56 starts, and then 32 changes to the lowest. The starts brought the free molecule down onto the layer or into a hole in it, or took its poses from the clean face, so a lower form may lie behind a barrier. Some were set aside, as a spectator rose out of contact with the slab (15 starts); a spectator broke up (1 start). Another learned potential relaxed the lowest again. DFT relaxed 7 of the proposed structures. The given state is from one that was taken from the path of a step.", "reaction": "Si3H8(g) → Si3H8*", "its_energy_eV": {"covered": {"rev-vdW-DF2": -0.51, "r²SCAN+rVV10": -0.47, "optB88-vdW": -0.73, "RPBE": 0.52, "range": "1.25 eV, 224% of their mean size (0.26 eV without RPBE)", "signs": "differ, but only by RPBE's"}, "clean": {"rev-vdW-DF2": -0.48, "r²SCAN+rVV10": -0.51, "optB88-vdW": -0.59, "RPBE": 0.3}}, "rise_from_the_clean_face_eV": {"rev-vdW-DF2": -0.03, "r²SCAN+rVV10": 0.04, "optB88-vdW": -0.14, "RPBE": 0.23, "range": "0.37 eV, 336% of their mean size (0.18 eV without RPBE)", "signs": "differ"}, "in_rev-vdW-DF2": {"bonded": "it lies clear of the slab", "bonded_on_the_clean_face": "no bond to the slab", "bonds_to_the_slab_Å": "none, and the nearest contact is 2.86 Å", "own_bonds_Å": {"Si1–H2": 1.5, "Si1–H3": 1.49, "Si1–H4": 1.49, "Si1–Si5": 2.34, "Si5–H6": 1.51, "Si5–H7": 1.5, "Si5–Si8": 2.35, "Si8–H9": 1.49, "Si8–H10": 1.49, "Si8–H11": 1.5}, "bader_charge_e": 0.04, "bader_charges_e": {"Si1": 1.94, "Si5": 1.26, "Si8": 1.96}, "work_function_eV": {"the_layer_alone": 4.98, "with_it": 5.12}, "wavenumbers_cm-1": "38 48 49 50 67 80 108 136 143 335 382 413 422 454 551 576 681 683 844 857 893 918 919 926 927 2050 2143 2146 2148 2155 2160 2166 2179", "to_the_nearest_spectators_Å": ["H4–F(l) 2.72", "H7–F(l) 2.73", "H4–F(l) 2.75"], "structure_Å": "Si1 0.00 0.00 4.73; H2 0.30 1.45 4.95; H3 -0.32 -0.62 6.05; H4 -1.20 -0.10 3.86; Si5 1.86 -1.08 3.80; H6 2.08 -0.61 2.39; H7 1.61 -2.56 3.76; Si8 3.75 -0.60 5.10; H9 3.40 -0.74 6.55; H10 4.89 -1.51 4.80; H11 4.17 0.81 4.85; F(l) -2.46 -1.38 1.82; F(l) 2.32 -4.56 2.04; F(l) -3.81 0.45 3.18"}, "run_times": ["a search for a fragment's layers with the learned potential PET-MAD (144 atoms): 4,446 s on 16 vCPUs (AMD EPYC).", "anneals by molecular dynamics, and relaxations with a learned potential, and not DFT (124 atoms): 162 s on one shared H100.", "relaxations with a learned potential, and not DFT, 2 runs (124 to 135 atoms): 1 to 2 s each on one shared H100.", "rev-vdW-DF2 relaxation of a slab in our DFT code, 12 runs (124 to 135 atoms): 121 to 678 s each on 16 vCPUs (AMD EPYC, Intel Xeon).", "rev-vdW-DF2 single point on a slab in our DFT code, with a search for lower electronic states, 4 runs (124 to 135 atoms): 41 to 1,807 s each on 16 vCPUs (AMD EPYC, Intel Xeon).", "a search for a fragment's poses with the learned potential PET-MAD (107 atoms): 632 s on 16 vCPUs (AMD EPYC).", "a search for a fragment's poses among spectators with the learned potential PET-MAD (135 atoms): 772 s on 16 vCPUs (Intel Xeon).", "r²SCAN+rVV10 single point on a slab in our DFT code, with a search for lower electronic states, 2 runs (124 to 135 atoms): 219 to 404 s each on 16 vCPUs (AMD EPYC, Intel Xeon).", "optB88-vdW single point on a slab in our DFT code, with a search for lower electronic states, 2 runs (124 to 135 atoms): 68 to 218 s each on 16 vCPUs (AMD EPYC, Intel Xeon).", "RPBE single point on a slab in our DFT code, with a search for lower electronic states, 2 runs (124 to 135 atoms): 43 to 172 s each on 16 vCPUs (AMD EPYC, Intel Xeon).", "rev-vdW-DF2 force constants of an adsorbate by finite differences in our DFT code, 2 runs (135 atoms): 1,415 to 2,637 s each on 16 vCPUs (AMD EPYC, Intel Xeon)."]}